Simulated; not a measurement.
{"formula": "Cd0.107Mg0.893SiAs2", "space_group": "I-42d", "property": "random alloy", "of": {"alloy": "Cd1-xMgxSiAs2", "x": 0.893}, "method": {"name": "r²SCAN on a special quasirandom cell of 112 atoms, at 0 K and without the entropy of mixing; the gap is HSE06's without spin–orbit coupling, self-consistent on one k-point, plus what a dense mesh adds in the end members, and with degenerate band edges averaged", "program": "The DFT code, and icet 4.0 for the arrangement", "known_error": "In our tests on 14 alloys of tetrahedral semiconductors, the gap (with spin–orbit coupling, where that was calculated) was on average 0.2 eV narrower than the measured one (mostly at low temperature); and six alloys' interaction parameters lay on average 0.03 eV from those fitted to phase diagrams, usually above."}, "notes": ["A point with no name holds a band edge of an end member, and in the alloy may lie on a valley's slope.", "The gap with spin–orbit coupling is HSE06's, less the 0.04 eV that the coupling takes from the end members' gaps in r²SCAN, in proportion.", "In our tests two codes' mixing energies differed by up to 1.3 meV per atom, which here would be 0.05 eV in the interaction parameter.", "The cell holds only 3 Cd atoms, so it is a rough stand-in for a random alloy, above all for the bowing.", "The distances are means over each shared site's 4 nearest atoms.", "The formation energy is relative to hcp Mg, hcp Cd, diamond Si and black As (not its usual form).", "Coordinates of k are in the reciprocal axes of the conventional cell."], "structure": {"cell": {"a": 5.915, "c": 10.721}, "sites": [[{"Cd": 0.107, "Mg": 0.893}, "4a", 0, 0, 0], ["Si", "4b", 0, 0, 0.5], ["As", "8d", 0.2871, 0.25, 0.125]], "relaxed_in": "r²SCAN", "starting_structure": "one between the relaxed CdSiAs2 and MgSiAs2, both begun in the structure of CdSiAs2, which is a calculated one from the Materials Project"}, "values": {"band_gap_eV": 1.8, "band_gap_with_spin_orbit_eV": 1.76, "gap_type": "direct", "valence_top_at": "Γ", "conduction_bottom_at": "Γ", "gaps_to_the_conduction_edge_at_other_points_eV": {"near k = (0.13, 0, 1)": 2.09}, "bowing_at_this_x_eV": 0.08, "end_members_gaps_in_this_structure_eV": {"CdSiAs2": 1.43, "MgSiAs2": 1.81}, "mixing_energy_meV_per_atom": -0.2, "interaction_parameter_eV_per_shared_site": -0.01, "formation_energy_eV_per_atom": -0.398, "density_g_per_cm3": 3.75, "volume_Å3_per_atom": 23.45, "volume_above_vegards_law_percent": 0.0, "mean_nearest_neighbour_distances_Å": {"Cd–As": 2.65, "Mg–As": 2.62}}, "ground_state": {"method": "r²SCAN", "program": "dft", "energy_above_hull_meV_per_atom": 0}, "notes_on_the_results": {"notes": ["Two conduction states at Γ cross in this series. One is zinc blende's s-like state, which is the lower of the two in CdSiAs2. The cations' order folds the other to Γ from zinc blende's zone boundary, and it's the lower in MgSiAs2, whose least gap needn't be at Γ. This cell's edge is the folded one, by an unfolding of its semilocal levels onto zinc blende, with the shift that HSE06 gives them in the end members. So its gap at Γ is direct only by folding, and probably absorbs light weakly. The bowing is taken between the end members' HSE06 gaps to that same state, which are 1.77 eV in CdSiAs2 and 1.81 in MgSiAs2.", "The structure is the supercell's average, in CdSiAs2's symmetry, and the atoms lie up to 0.06 Å from its sites. A learned potential took the relaxation's first steps, and DFT finished it."]}, "run_times": {"this_property": ["r²SCAN single point, 2 runs (8 atoms): 17 s (200 k-points) and 18 s (75 k-points, spin-polarised) on 4 vCPUs (Intel Xeon).", "r²SCAN relaxation (8 atoms, 75 k-points, 5 steps): 21 s on 4 vCPUs (Intel Xeon).", "r²SCAN single point with band energies, 2 runs (8 atoms, 75 k-points): 10 s (bands at 14 k-points) and 20 s (bands at 49 k-points) on 4 vCPUs (Intel Xeon).", "The learned potential PET-MAD, first guess at the structure, which DFT may not use (8 atoms): 10 s on 4 vCPUs (AMD EPYC).", "r²SCAN single point, 4 runs (8 atoms): from 8 s (75 k-points, spin-polarised) to 25 s (200 k-points) on 4 vCPUs, summing to 69 s.", "r²SCAN relaxation (8 atoms, 75 k-points, 5 steps): 9 s on 4 vCPUs (Intel Xeon).", "r²SCAN relaxation (112 atoms, 2×2×2 k-mesh, 4 steps): 1.9 min on 16 vCPUs (AMD EPYC).", "r²SCAN single point with band energies, 4 runs (8 atoms): from 6 s (14 k-points, bands at 5 k-points) to 24 s (75 k-points, bands at 38 k-points) on 4 vCPUs (Intel Xeon), summing to 53 s.", "r²SCAN single point with band energies (112 atoms, 1 k-point, bands at 5 k-points): 3.0 min on 16 vCPUs (Intel Xeon).", "The learned potential PET-MAD, relaxations of the shaken end members, with the choice of their supercell (112 atoms): 31 s on 4 vCPUs (Intel Xeon).", "HSE06 single point with band energies, 4 runs (8 atoms, bands at 5 k-points): from 23 s to 45 s (both of those: 75 k-points) on 16 vCPUs (Intel Xeon), summing to 2.4 min.", "icet and the learned potential PET-MAD, search for a special quasirandom structure, and its relaxation to start DFT from (112 atoms): 30 s on 4 vCPUs (Intel Xeon).", "r²SCAN+SOC single point with band energies, 2 runs (8 atoms, 14 k-points, bands at 5 k-points): 21 to 24 s each on 4 vCPUs (Intel Xeon).", "HSE06 single point with unfolded bands (112 atoms, 1 k-point, bands at 2 k-points): 38 min on 32 vCPUs (Intel Xeon).", "HSE06 single point with unfolded bands, 2 runs (8 atoms, 14 k-points, bands at 2 k-points): 97 s to 1.9 min each on 16 vCPUs (Intel Xeon).", "r²SCAN single point with unfolded bands, 3 runs (bands at 2 k-points): from 10 s (8 atoms, 14 k-points) to 5.2 min (112 atoms, 1 k-point) on 16 vCPUs (Intel Xeon), summing to 5.9 min.", "Together these used 25 vCPU-hours.", "Its runs, timed or not, include those on its pure end members."]}}